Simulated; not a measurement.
{"formula": "Sr2NiIrO6", "space_group": "P1", "property": "orbital make-up of the electronic states", "method": {"name": "r²SCAN+U (U = 2.4 eV on Ni), with Löwdin's projections of the states", "program": "our DFT code", "known_error": "In our tests on eleven compounds of Cr to Ni, VASP's U, which acts on other orbitals than our DFT code's, gave the d states 1 to 9 points more of the valence edge, in one made the lowest empty state another band's, and moved the d states' centre up by up to 0.4 eV and the anion's p down by up to 0.6 in the five where those were compared, while another choice of orbitals often changes a share by 10 to 60% of itself."}, "notes": ["Our DFT code projects the states on free atoms' orbitals, made orthogonal by Löwdin's method, and our own script averages over energy, so counts and shares are approximate.", "A shell's centre is the mean energy of the middle 80% of its filled states, over all its element's atoms, and its marks are the means around their 10% and 90% points. Its count includes its share of the bonds, so a formally empty shell has one too.", "What a shell has below the lowest energy that is counted, as in the 2s bands of N, O and F, is left out, so its count can be short.", "Energies are from the valence-band top, and states are counted down to −12 eV. A shell may have gaps between its marks, so its centre is a mean and needn't be a level. Weight in a distant band can pull a mark far out, and the centre too.", "The U lowers the filled states of the shell that it acts on and raises the empty ones, so these figures depend on its size.", "The shares of the highest filled and the lowest empty state are means over any states that are degenerate with them. Those within 0.3 eV can differ, since a flatter band nearby can outweigh that state.", "The rest of the states lies in shells that aren't named, such as most elements' outer s, or in no orbital, as between the atoms. Most metals' empty p shells aren't projected on, so their neighbours' counts and shares take in part of that weight.", "The empty d shell of Sr is projected on for the shares, and not for the counts.", "The d shell of Sr is wide enough to take in part of the neighbours' states, so its weight in the filled states can be too high.", "These states are calculated without spin–orbit coupling, which would split Ir 5d.", "The remaining notes are on the crystal's structure and ground state.", "The crystal's structure is within 0.1 Å of space group C2/m.", "With spin–orbit coupling a gap in r²SCAN+U is usually too narrow, so it needn't be nearer the real one than the gap without.", "The magnetic orders were compared without spin–orbit coupling, which is strong on Ir, and can change which is lowest.", "r²SCAN+U can choose the wrong magnetic order, or give one to a crystal that really has none."], "caution": "The crystal's structure or ground state is in some doubt; see the notes after the results.", "values": {"filled_shells": {"Ni 3d": {"electrons_per_atom": 8.1, "centre_eV": -3.17, "lower_mark_eV": -5.6, "upper_mark_eV": -1.1}, "Ir 5d": {"electrons_per_atom": 6.0, "centre_eV": -5.08, "lower_mark_eV": -6.8, "upper_mark_eV": -0.3}, "O 2p": {"electrons_per_atom": 5.1, "centre_eV": -2.83, "lower_mark_eV": -6.2, "upper_mark_eV": -0.7}}, "shares_within_0.3_eV_of_the_valence_band_top_percent": {"O 2p": 57, "Ir 5d": 33, "Ni 3d": 3, "Sr 4d": 3, "the rest": 3}, "shares_within_0.3_eV_of_the_conduction_band_bottom_percent": {"Ir 5d": 48, "O 2p": 42, "Sr 4d": 4, "Ni 3d": 2, "the rest": 3}, "shares_of_the_highest_filled_state_percent": {"O 2p": 61, "Ir 5d": 34, "Sr 4d": 3, "Ni 3d": 1, "the rest": 2}, "shares_of_the_lowest_empty_state_percent": {"Ir 5d": 51, "O 2p": 36, "Sr 4d": 6, "Ni 3d": 3, "the rest": 3}}, "structure": {"cell": {"a": 5.537, "b": 5.543, "c": 5.554, "alpha": 60.86, "beta": 60.31, "gamma": 60.15}, "sites": [["Sr", "1a", 0, 0, 0], ["Sr", "1a", 0.4992, 0.506, 0.4954], ["Ni", "1a", 0.7492, 0.7511, 0.7495], ["Ir", "1a", 0.2497, 0.2521, 0.2484], ["O", "1a", 0.0096, 0.4417, 0.5451], ["O", "1a", 0.0411, 0.9766, 0.4595], ["O", "1a", 0.464, 0.5241, 0.0306], ["O", "1a", 0.4888, 0.0704, 0.9456], ["O", "1a", 0.5244, 0.9859, 0.4587], ["O", "1a", 0.9676, 0.5239, 0.0448]], "relaxed_in": "r²SCAN+U (U = 2.4 eV on Ni)", "starting_structure": "a calculated one from the Materials Project"}, "ground_state": {"method": "r²SCAN+U", "program": "our DFT code", "energy_above_hull_meV_per_atom": 0, "magnetic_order": "antiferromagnetic"}, "notes_on_the_results": {"notes": ["The remaining notes are on the crystal's structure and ground state.", "The crystal's relaxation began in space group I4/m with 10 atoms in the primitive cell, and didn't keep that symmetry.", "The crystal has moments on Ir, which has no U, and in our tests on such compounds the gap in r²SCAN+U was typically a third of HSE06's."]}, "run_times": {"this_property": ["Our DFT code, r²SCAN+U single point with density of states, 2 runs (20 atoms, 144 k-points, 864-point k-mesh for the density of states, spin-polarised): 13 to 22 min each on 16 vCPUs (AMD EPYC).", "Of these, the runs added for the analysis of the shells used 6.0 vCPU-hours.", "Of these, the runs added for the analysis of the band edges used 3.5 vCPU-hours."]}}